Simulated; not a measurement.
{"formula": "Sc3Ni8Ga4", "space_group": "Fm-3m", "property": "orbital make-up of the electronic states", "method": {"name": "r²SCAN, with Löwdin's projections of the states", "program": "our DFT code", "known_error": "In our tests on 61 crystals, our DFT code and VASP agreed within 0.05 eV on a centre and 1 point on a share nine times in ten, but another choice of orbitals often changes a share by 10 to 60% of itself, and typically moves a centre by 0.1 eV, or by 0.3 for an early metal's d and 0.7 for a metal's p."}, "notes": ["Our DFT code projects the states on free atoms' orbitals, made orthogonal by Löwdin's method, and our own script averages over energy, so counts and shares are approximate.", "A shell's centre is the mean energy of the middle 80% of its filled states, over all its element's atoms, and its marks are the means around their 10% and 90% points. Its count includes its share of the bonds, so a formally empty shell has one too.", "Energies are from the Fermi level, and states are counted down to −12 eV, or −17 for Sc 3d, Ga 4s and Ga 4p. A shell may have gaps between its marks, so its centre is a mean and needn't be a level. Weight in a distant band can pull a mark far out, and the centre too.", "Densities of states are of both spins, and are converged to about 5%, except beside narrow peaks and in dips. Those at the Fermi level are averaged over about 0.1 eV, so beside a steep edge they take in its tail.", "The rest of the states lies in shells that aren't named, such as most elements' outer s, or in no orbital, as between the atoms. Most metals' empty p shells aren't projected on, so their neighbours' counts and shares take in part of that weight.", "The d shell of Sc is wide enough to take in part of the neighbours' states, so its weight in the filled states and at the Fermi level can be too high."], "structure": {"cell": {"a": 11.706}, "sites": [["Sc", "24e", 0.229, 0, 0], ["Ni", "32f", 0.1718, 0.1718, 0.1718], ["Ni", "32f", 0.3776, 0.3776, 0.3776], ["Ga", "4a", 0, 0, 0], ["Ga", "4b", 0.5, 0.5, 0.5], ["Ga", "24d", 0, 0.25, 0.25]], "relaxed_in": "r²SCAN", "starting_structure": "a calculated one from the Alexandria database"}, "values": {"filled_shells": {"Sc 3d": {"electrons_per_atom": 1.9, "centre_eV": -2.3, "lower_mark_eV": -5.8, "upper_mark_eV": -0.4}, "Ni 3d": {"electrons_per_atom": 8.9, "centre_eV": -2.0, "lower_mark_eV": -3.5, "upper_mark_eV": -0.8}, "Ga 4s": {"electrons_per_atom": 1.3, "centre_eV": -7.36, "lower_mark_eV": -9.1, "upper_mark_eV": -3.5}, "Ga 4p": {"electrons_per_atom": 2.7, "centre_eV": -3.34, "lower_mark_eV": -5.9, "upper_mark_eV": -0.8}}, "states_at_the_fermi_level_per_eV_per_atom": 0.74, "mean_states_per_eV_per_atom_in_ranges_from_the_fermi_level": {"−1.5 to 0 eV": 1.18, "−0.3 to 0 eV": 0.68, "0 to 0.3 eV": 0.67, "0 to 1.5 eV": 0.53}, "shares_at_the_fermi_level_percent": {"Ni 3d": 53, "Ga 4p": 19, "Sc 3d": 18, "Ga 4s": 1, "the rest": 8}, "states_at_the_fermi_level_per_eV_per_atom_of_its_element": {"Sc 3d": 0.68, "Ni 3d": 0.74, "Ga 4s": 0.038, "Ga 4p": 0.54}}, "ground_state": {"method": "r²SCAN", "program": "our DFT code", "energy_above_hull_meV_per_atom": 19, "magnetic_order": "none"}, "notes_on_the_results": {"notes": ["Within 1.5 eV of the Fermi level the density of states, per eV and atom and averaged over about 0.1 eV, is highest (3.15) at the lower end of that range. Within 1.5 eV of the Fermi level it is lowest (0.34) at +1.20 eV."]}, "run_times": {"this_property": ["Our DFT code, r²SCAN single point with density of states (30 atoms, 6×6×6 k-mesh, 10×10×10 k-mesh for the density of states): 1.7 min on 16 vCPUs (Intel Xeon)."]}}